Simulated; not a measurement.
{"formula": "WMoTe2Se2", "space_group": "P3m1", "property": "phonon spectrum", "method": {"name": "harmonic phonons by finite displacements in r²SCAN+rVV10", "program": "The DFT code for the forces and phonopy 4.13 for the interpolation, with our own scripts for the force constants and sums", "known_error": "In our tests of r²SCAN on insulators without moments, the highest optical frequency at Γ, without any longitudinal shift, was typically 1.3% from the measured one (91 crystals) and the entropy at 298 K 1.2% (62), with nine in ten within about 6 and 4%, but one soft polar mode was 30% too low."}, "notes": ["The force constants are from frozen waves at 4 distinct wavevectors, on a superlattice that is at least 6 Å across.", "The LO–TO splitting is from Born charges and ε∞ found by perturbation theory with r²SCAN.", "The optical frequencies at Γ are without the shift of the longitudinal modes.", "The sums over the modes are given whether or not the crystal survives to each temperature, and leave out anharmonicity and thermal expansion.", "An instability between the calculated wavevectors could be missed, as could a weak one to a uniform strain.", "The Debye temperature is that of a Debye spectrum with the same mean frequency, and can lie far from the usual one, which rests on the sound waves.", "The dispersion's lines are in the reciprocal axes of the conventional cell, and run from Γ up to the wave that doubles the primitive cell. A point with * is interpolated, which is least sure for the lowest branches, and can make a real mode imaginary. At ζ = 0 the longitudinal modes have their shift for that direction. On a superlattice under 10 Å across, a low mode with * can be off by half or more, as one was in our test of HfVGe.", "The values leave out spin–orbit coupling.", "The remaining notes are on the crystal's structure and ground state.", "Without spin–orbit coupling, a narrow gap in r²SCAN+rVV10 of a compound of Sb, Te, Hg or Tl can be too wide as well as too narrow."], "caution": "Some of these results are doubtful; see the notes after them.", "structure": {"cell": {"a": 3.419, "c": 13.681}, "sites": [["W", "1a", 0, 0, 0], ["Mo", "1b", "1/3", "2/3", 0.4687], ["Te", "1a", 0, 0, 0.6041], ["Te", "1b", "1/3", "2/3", 0.8643], ["Se", "1a", 0, 0, 0.3513], ["Se", "1b", "1/3", "2/3", 0.1178]], "relaxed_in": "r²SCAN+rVV10", "starting_structure": "a calculated one from the Alexandria database"}, "values": {"has_imaginary_modes": false, "highest_frequency_cm-1": 325, "optical_frequencies_at_gamma_cm-1": [23, 23, 37, 139, 139, 142, 142, 203, 207, 226, 226, 263, 263, 282, 324], "highest_longitudinal_frequency_at_gamma_cm-1": 325, "frequencies_at_zone_boundary_cm-1": {"A": [14, 14, 18, 18, 24, 28, 139, 139, 142, 142, 204, 206, 226, 226, 263, 263, 283, 325], "M": [85, 93, 98, 113, 118, 132, 158, 161, 175, 179, 198, 199, 220, 229, 246, 256, 258, 280], "L": [85, 93, 98, 115, 116, 132, 158, 161, 176, 178, 198, 199, 220, 229, 246, 256, 258, 280]}, "dispersion_cm-1": {"(ζ, 0, 0)": {"ζ = 0": [0, 0, 0, 23, 23, 37, 139, 140, 142, 143, 203, 207, 226, 228, 263, 266, 282, 324], "ζ = 1/8*": [32, 36, 40, 47, 50, 59, 142, 145, 149, 152, 198, 200, 226, 232, 262, 269, 276, 317], "ζ = 1/4*": [59, 66, 69, 75, 85, 102, 148, 152, 166, 169, 189, 191, 224, 236, 260, 262, 270, 301], "ζ = 3/8*": [78, 86, 93, 102, 107, 126, 155, 158, 175, 179, 191, 194, 221, 233, 249, 257, 264, 285], "ζ = 1/2": [85, 93, 98, 113, 118, 132, 158, 161, 175, 179, 198, 199, 220, 229, 246, 256, 258, 280]}, "(ζ, ζ, 0)": {"ζ = 0": [0, 0, 0, 23, 23, 37, 139, 140, 142, 143, 203, 207, 226, 228, 263, 266, 282, 324], "ζ = 1/6*": [72, 77, 81, 84, 90, 107, 154, 157, 168, 172, 187, 189, 223, 237, 257, 258, 270, 295], "ζ = 1/4*": [96, 102, 107, 112, 117, 122, 168, 170, 172, 176, 185, 188, 221, 234, 244, 253, 266, 277], "ζ = 1/3*": [98, 115, 118, 118, 124, 136, 172, 172, 176, 178, 179, 182, 222, 231, 240, 251, 267, 268], "ζ = 1/2": [85, 93, 98, 113, 118, 132, 158, 161, 175, 179, 198, 199, 220, 229, 246, 256, 258, 280]}, "(0, 0, ζ)": {"ζ = 0": [0, 0, 0, 23, 23, 37, 139, 139, 142, 142, 203, 207, 226, 226, 263, 263, 283, 325], "ζ = 1/8*": [4, 4, 7, 22, 22, 37, 139, 139, 142, 142, 203, 207, 226, 226, 263, 263, 283, 325], "ζ = 1/4*": [8, 8, 14, 21, 21, 35, 139, 139, 142, 142, 203, 207, 226, 226, 263, 263, 283, 325], "ζ = 3/8*": [12, 12, 19, 19, 20, 31, 139, 139, 142, 142, 204, 206, 226, 226, 263, 263, 283, 325], "ζ = 1/2": [14, 14, 18, 18, 24, 28, 139, 139, 142, 142, 204, 206, 226, 226, 263, 263, 283, 325]}}, "density_of_states": {"bin_width_cm-1": 20, "percent_of_modes": [0, 1, 3, 5, 11, 10, 4, 8, 14, 11, 0, 11, 9, 9, 3, 1, 0]}, "mean_frequency_cm-1": 173, "mean_frequency_by_element_cm-1": {"W": 154, "Mo": 216, "Te": 146, "Se": 187}, "debye_temperature_of_the_mean_frequency_K": 331, "widest_gap_cm-1": 13, "branch_groups": [{"branches": 12, "range_cm-1": [0, 207], "kinetic_energy_percent": {"Te": 46, "Se": 31, "W": 15}}, {"branches": 6, "range_cm-1": [220, 325], "kinetic_energy_percent": {"Se": 38, "Mo": 33, "W": 20}}], "zero_point_energy_meV_per_atom": 32.1, "vibrational_free_energy_meV_per_atom": {"50 K": 32, "100 K": 28, "200 K": 10, "298 K": -20, "600 K": -152, "1000 K": -386}, "vibrational_entropy_J_per_K_mol_atoms": {"50 K": 3.3, "100 K": 10.8, "200 K": 23.9, "298 K": 32.9, "600 K": 49.8, "1000 K": 62.4}, "isochoric_heat_capacity_J_per_K_mol_atoms": {"50 K": 6.6, "100 K": 15.3, "200 K": 21.7, "298 K": 23.4, "600 K": 24.5, "1000 K": 24.8}, "isochoric_specific_heat_at_298_K_J_per_g_K": 0.202, "mean_on_site_force_constant_N_per_m": {"W": 316, "Mo": 301, "Te": 182, "Se": 180}, "rms_displacement_along_one_axis_at_298_K_Å": {"W": 0.07, "Mo": 0.071, "Te": 0.076, "Se": 0.077}, "rms_displacement_along_one_axis_at_0_K_Å": {"W": 0.029, "Mo": 0.033, "Te": 0.033, "Se": 0.037}, "rms_displacement_by_axis_at_298_K_Å": {"W": {"c": 0.066, "perpendicular to c": 0.072}, "Mo": {"c": 0.069, "perpendicular to c": 0.072}, "Te": {"c": 0.074, "perpendicular to c": 0.077}, "Se": {"c": 0.073, "perpendicular to c": 0.079}}}, "ground_state": {"method": "r²SCAN+rVV10", "program": "dft", "energy_above_hull_meV_per_atom": 52, "magnetic_order": "none"}, "notes_on_the_results": {"notes": ["The zone's boundary is listed only where a wave doubles the cell. The softest mode there has 38% of its kinetic energy on W, 35% on Te and 21% on Se, and moves the atoms mostly perpendicular to c.", "The displacements are rough, since they rest on long waves that slide layers, chains or molecules past one another.", "The remaining notes are on the crystal's structure and ground state.", "Another structure of this formula, one from the Materials Project in space group P-3m1, lies 18 meV per atom below the crystal."]}, "run_times": {"this_property": ["r²SCAN+rVV10 single point (6 atoms, 576 k-points): 43 s on 4 vCPUs (Intel Xeon).", "r²SCAN+rVV10 single point, 42 runs: from 19 s (6 atoms, 576 k-points) to 2.3 min (12 atoms, 288 k-points) on 16 vCPUs, summing to 33 min.", "r²SCAN DFPT permittivity and Born charges with their ground state (6 atoms, 225 k-points, further k-points of its own for the field's response): 26 s on 16 vCPUs (Intel Xeon).", "phonopy, phonon spectrum and thermal properties from given force constants (6 atoms): 1 s on 4 vCPUs (AMD EPYC).", "phonopy, phonon density of states from given force constants (6 atoms): 1 s on 4 vCPUs (AMD EPYC).", "phonopy, phonon dispersion from given force constants (6 atoms): 1 s on 4 vCPUs (AMD EPYC).", "Together these used 9.0 vCPU-hours."]}}